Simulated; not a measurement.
{"formula": "SrAu2InGa", "space_group": "P4/nmm", "property": "Mössbauer parameters", "of": {"nucleus": "197Au"}, "method": {"name": "r²SCAN", "program": "dft", "known_error": "Those of linear gold(I) were 11 to 38% too small, and those of square-planar gold(III) up to 1.9 mm/s off, most of all where the measured one is near zero."}, "notes": ["Spin–orbit coupling is left out, which can move the gradients at and beside Au and In. In our tests it moved some heavy elements' by next to nothing, and Bi's in Bi₂Se₃ by over half.", "The line was fitted to shifts from −1.47 to +2.45 mm/s, so one outside that range may be further off."], "caution": "Some of these results are doubtful; see the notes after them.", "structure": {"origin_choice": 2, "cell": {"a": 4.649, "c": 10.787}, "sites": [["Sr", "2c", 0.25, 0.25, 0.2594], ["Au", "2a", 0.75, 0.25, 0], ["Au", "2c", 0.25, 0.25, 0.6115], ["In", "2c", 0.25, 0.25, 0.8648], ["Ga", "2b", 0.75, 0.25, 0.5]], "relaxed_in": "r²SCAN", "starting_structure": "a calculated one from the Open Quantum Materials Database"}, "values": {"sites": {"Au1": {"isomer_shift_mm_per_s": null, "quadrupole_splitting_mm_per_s": -0.08, "Vzz_1e21_V_per_m2": -0.78, "asymmetry": 0, "Vzz_axis": "along c"}, "Au2": {"isomer_shift_mm_per_s": null, "quadrupole_splitting_mm_per_s": 0.39, "Vzz_1e21_V_per_m2": 3.7, "asymmetry": 0, "Vzz_axis": "along c (towards a neighbouring In)"}}}, "ground_state": {"method": "r²SCAN", "program": "dft", "energy_above_hull_meV_per_atom": 38, "magnetic_order": "none"}, "notes_on_the_results": {"notes": ["The parameters are for atoms at rest. Velocities are for the γ ray of 77.3 keV. The splitting has the sign of eQVzz, for the ground level's tabulated quadrupole moment Q of +547 mb (Stone, IAEA, INDC(NDS)-0833, 2021). A site's number counts its element's sites in the structure's order.", "At Au1 the isomer shift comes out as +3.47 mm/s.", "At Au1, a coarser mesh of k-points changes the quadrupole splitting by 0.02 mm/s.", "At Au2 the isomer shift comes out as +4.61 mm/s.", "At Au2, a coarser mesh of k-points changes the quadrupole splitting by 0.04 mm/s.", "By Löwdin's projections in the DFT code, Au1's d orbitals hold 9.67 electrons, and dxy + dx²−y² − (dxz + dyz)/2 − dz² is +0.01, with z along the axis of Vzz; Au2's d orbitals hold 9.56 electrons, and dxy + dx²−y² − (dxz + dyz)/2 − dz² is −0.04, with z along the axis of Vzz. These counts move charge from anions to cations, so they compare only between sites with like neighbours, and to about 0.03 electron. A positive imbalance makes Vzz more positive, but uneven p orbitals, which aren't counted, often outweigh it.", "The isomer shift is against a source in Pt, from the density at the nucleus by a straight line that is fitted to the measured shifts of 12 sites. It misses those by nearly a fifth of their range, so the shift isn't given as a value."]}, "run_times": {"this_property": ["r²SCAN single point with electric field gradients (10 atoms, 1,620 k-points): 77 s on 4 vCPUs (Intel Xeon).", "r²SCAN single point with electric field gradients on a coarser k-mesh as a check (10 atoms, 784 k-points): 61 s on 4 vCPUs (Intel Xeon).", "r²SCAN single point (10 atoms, 384 k-points): 35 s on 4 vCPUs (Intel Xeon).", "Together these used 12 vCPU-minutes."]}}